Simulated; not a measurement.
{"formula": "Ba2RhPtZn6", "space_group": "Fm-3m", "property": "relaxed structure and formation energy", "method": {"name": "r²SCAN", "program": "dft", "known_error": "On alloys and other crystals with few anions or none in our tests, it missed measured formation enthalpies by 0.05 eV per atom and volumes by 1.5% on average. Its competing phases and elements may have used any of our builds. Put on one zero, their energies agreed within 0.13 meV per atom in nine of ten, but about one magnetic run in fifty ended in another state."}, "notes": ["A learned potential took the relaxation's first steps, and DFT finished it. No distortion of lower symmetry was looked for, except any that an order of spins or orbitals brings, so the crystal may be unstable against one.", "The values with spin–orbit coupling rest on a further run, with no atom moved. All the others leave it out.", "The hull is built from a list of measured and predicted phases of these elements, in the same method. Most of those were relaxed by a learned potential and then loosely by DFT, which in a few left the potential's cell as it was.", "In our tests the cohesive energies of 22 transition metals missed by 0.4 eV per atom on average, and a compound carries its elements' errors in proportion.", "The states at the Fermi level are averaged over about 0.1 eV.", "The formation energy is relative to bcc Ba, fcc Rh, fcc Pt and hcp Zn.", "Our list of phases has no other structure of this formula, so none was compared."], "structure": {"cell": {"a": 9.75}, "sites": [["Ba", "8c", 0.25, 0.25, 0.25], ["Rh", "4a", 0, 0, 0], ["Pt", "4b", 0.5, 0.5, 0.5], ["Zn", "24e", 0.2476, 0, 0]], "relaxed_in": "r²SCAN", "before_relaxation": {"source": "a calculated one from the Alexandria database", "space_group": "Fm-3m", "cell": {"a": 9.864}, "sites": [["Ba", "8c", 0.25, 0.25, 0.25], ["Rh", "4a", 0, 0, 0], ["Pt", "4b", 0.5, 0.5, 0.5], ["Zn", "24e", 0.2478, 0, 0]]}}, "values": {"formation_energy_eV_per_atom": -0.454, "energy_above_hull_meV_per_atom": 11, "cohesive_energy_eV_per_atom": 2.86, "band_gap_eV": 0.0, "states_at_fermi_level_per_eV_per_atom": 0.22, "unenhanced_sommerfeld_coefficient_mJ_per_K2_per_mol_of_atoms": 0.53, "density_g_per_cm3": 6.92, "volume_Å3_per_atom": 23.17, "magnetic_order": "none", "formation_energy_with_spin_orbit_eV_per_atom": -0.451, "band_gap_with_spin_orbit_eV": 0.0, "states_at_fermi_level_with_spin_orbit_per_eV_per_atom": 0.23, "dimensions_of_bonding": 3, "is_polar": false, "nearest_neighbours_Å": {"Rh–Zn": 2.41, "Pt–Zn": 2.46, "Ba–Zn": 3.45}, "neighbours": {"Ba": "12 Zn at 3.45 Å [cuboctahedron]", "Rh": "6 Zn at 2.41 Å [octahedron]", "Pt": "6 Zn at 2.46 Å [octahedron]", "Zn": "1 Rh at 2.41 Å, 1 Pt at 2.46 Å (Rh–Zn–Pt 180°), 8 Zn (4 at 3.41 and 4 at 3.48 Å) and 4 Ba at 3.45 Å"}, "lowest_mixture_of_other_formulas": [{"formula": "BaPtZn", "space_group": "P6_3/mmc", "share_of_atoms": 0.3, "formation_energy_eV_per_atom": -0.738, "structure_is_from": "OQMD"}, {"formula": "BaRhZn3", "space_group": "Imma", "share_of_atoms": 0.278, "formation_energy_eV_per_atom": -0.397, "structure_is_from": "OQMD"}, {"formula": "BaZn5", "space_group": "Cmcm", "share_of_atoms": 0.267, "formation_energy_eV_per_atom": -0.26, "structure_is_from": "the Materials Project"}, {"formula": "Rh2Zn5", "space_group": "Pbam", "share_of_atoms": 0.156, "formation_energy_eV_per_atom": -0.411, "structure_is_by_analogy": true}], "energy_above_that_mixture_meV_per_atom": 11}, "notes_on_the_results": {"notes": ["No lower state came from starting with parallel spins."]}, "run_times": {"relaxation_and_ground_state": ["The learned potential PET-MAD, first guess at the structure, which DFT may not use (10 atoms): 16 s on 4 vCPUs (AMD EPYC).", "r²SCAN single point, 5 runs (10 atoms): from 6 s (5×5×5 k-mesh, light settings) to 14 s (5×5×5 k-mesh, spin-polarised, light settings) on 4 vCPUs, summing to 54 s.", "r²SCAN relaxation (10 atoms, 6×6×6 k-mesh, 5 steps): 18 s on 4 vCPUs (Intel Xeon).", "r²SCAN single point with band energies (10 atoms, 6×6×6 k-mesh, bands at 45 k-points): 21 s on 4 vCPUs (AMD EPYC).", "r²SCAN single point with density of states (10 atoms, 5×5×5 k-mesh, 10×10×10 k-mesh for the density of states): 20 s on 4 vCPUs (AMD EPYC).", "r²SCAN+SOC single point with density of states (10 atoms, 5×5×5 k-mesh, 10×10×10 k-mesh for the density of states): 15 s on 16 vCPUs (AMD EPYC).", "Together these used 13 vCPU-minutes."]}}